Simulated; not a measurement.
{"formula": "ScSbO4", "space_group": "I4_1md", "property": "effective masses", "method": {"name": "r²SCAN without spin–orbit coupling or phonons, as the bare bands' conductivity masses, averaged over each edge's carriers at 300 K", "program": "The DFT code and BoltzTraP2 26.3.1", "known_error": "In our tests against HSE06 with spin–orbit coupling, r²SCAN's mean masses were 8% off for the electrons of 12 semiconductors and 13% off for the holes of nine, which were mostly too light."}, "notes": ["A carrier's mass is the harmonic mean over directions.", "The distance to the next band is the least at one k-point, among the states within 0.1 eV of the edge.", "The remaining notes are on the crystal's structure and ground state.", "The gap in r²SCAN is typically 20 to 30% too narrow, by our tests."], "structure": {"cell": {"a": 6.675, "c": 6.382}, "sites": [["Sc", "4a", 0, 0, 0], ["Sb", "4a", 0, 0, 0.4827], ["O", "8b", 0, 0.1926, 0.7264], ["O", "8b", 0, 0.1941, 0.2566]], "relaxed_in": "r²SCAN", "starting_structure": "a calculated one from the Open Quantum Materials Database"}, "values": {"electron_mass_mₑ": 0.38, "electron_masses_by_direction_mₑ": {"in the ab plane": 0.41, "along c": 0.33}, "electron_density_of_states_mass_mₑ": 0.37, "effective_density_of_conduction_states_at_300_K_per_cm3": 5.7e+18, "conduction_bottom_at": "Γ", "distance_to_the_next_conduction_band_eV": 1.73, "hole_mass_mₑ": 1.9, "hole_density_of_states_mass_mₑ": 1.8, "effective_density_of_valence_states_at_300_K_per_cm3": 6.3e+19, "valence_top_at": "Γ", "distance_to_the_next_valence_band_eV": 0.35}, "ground_state": {"method": "r²SCAN", "program": "dft", "energy_above_hull_meV_per_atom": 23, "magnetic_order": "none"}, "notes_on_the_results": {"notes": ["The remaining notes are on the crystal's structure and ground state.", "The crystal lies 23 meV per atom above another structure of this formula, one from OQMD in space group P2_1/c."]}, "run_times": {"this_property": ["r²SCAN single point with band energies, 4 runs (12 atoms, 4×4×4 k-mesh): from 14 s (bands at 51 k-points) to 18 s (bands at 83 k-points) on 4 vCPUs (AMD EPYC), summing to 61 s.", "r²SCAN single point with band energies, 2 runs (12 atoms, 4×4×4 k-mesh, bands at 320 k-points): 11 to 14 s each on 16 vCPUs (AMD EPYC).", "BoltzTraP2, band interpolation and Boltzmann transport (12 atoms, 4 bands, 199 irreducible k-points): 10 s on 4 vCPUs (AMD EPYC).", "Together these used 11 vCPU-minutes."]}}